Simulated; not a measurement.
{"formula": "Sc2SiAs", "space_group": "Cmcm", "property": "Bader charges", "method": {"name": "r²SCAN, with Bader's analysis of the density", "program": "our DFT code", "known_error": "In our tests on over 100 crystals, our DFT code's and VASP's mean charges of an element differed by 0.01 e in the median, and by about 0.3 e at most, in perchlorates, where our DFT code's match a calculation with all the electrons."}, "notes": ["Sites are numbered by element in the order of the structure's list, and are given only where an element's atoms differ by 0.05 e or more.", "A Bader charge is not an oxidation state: in a salt it's usually smaller, and in an alloy it also counts how the atoms share the space.", "Our own script averages the atoms' charges, and gives any maximum of the density on a bond between two like atoms of a non-metal or metalloid to those atoms.", "Electrons between the atoms, as in an electride, count as an atom's unless the density has a maximum there."], "structure": {"cell": {"a": 3.968, "b": 20.922, "c": 3.746}, "sites": [["Sc", "4c", 0, 0.063, 0.25], ["Sc", "4c", 0, 0.3166, 0.25], ["Si", "4c", 0, 0.461, 0.25], ["As", "4c", 0, 0.1875, 0.25]], "relaxed_in": "r²SCAN", "starting_structure": "a calculated one from the Alexandria database"}, "values": {"mean_charges_e": {"Sc": 1.57, "Si": -1.38, "As": -1.77}, "charges_of_unlike_sites_e": {"Sc1": 1.5, "Sc2": 1.64}, "mean_basin_volumes_Å3": {"Sc": 11.4, "Si": 25.0, "As": 29.9}}, "ground_state": {"method": "r²SCAN", "program": "our DFT code", "energy_above_hull_meV_per_atom": 31, "magnetic_order": "none"}, "run_times": {"this_property": ["Our DFT code, r²SCAN single point with Bader charges (8 atoms, 640 k-points): 39 s on 4 vCPUs (Intel Xeon)."]}}